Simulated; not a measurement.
{"material": "Pnma GeSe(100) on Pmn2₁ Cu₃AsS₄(010)", "family": "junctions of semiconductors and insulators", "design": {"substrate": "Cu3AsS4", "film": "GeSe", "fit": 1}, "method": "One abrupt interface between two stoichiometric slabs in vacuum, at 0 K, with the film strained to the substrate. Indices are on the axes of each space group's standard setting. Each crystal was relaxed beforehand in r²SCAN+rVV10 in VASP. The learned potential PET-MAD ranked its faces and endings, and with D3 chose the arrangement, and but for magnetic metals and some other magnets set the film's thinning and inner displacements and each slab's far face, which DFT holds as they are. r²SCAN+rVV10 in our DFT code (PAW, 480 eV, dipole correction) relaxed up to 6 Å on each side of the interface, and the same atoms of each slab alone, for up to three pairs of endings. The values are those of the pair with the highest work of separation less the cost of its two cuts, which is the potential's less what the bare slabs gain in DFT. Band edges are those of the unstrained bulk crystals in HSE06, plus any spin–orbit shift from r²SCAN in VASP, lined up by the atoms' potentials in each slab's middle, and followed to the interface along any field there.", "check_against_measurements": {"summary": "The valence offsets were compared with published measurements on 103 pairs, whatever face was measured, and the conduction offsets on 40, many of them derived from measured gaps. They were 0.91 and 0.93 eV off (root mean square). Half of the valence offsets were within 0.38 eV, but 19 missed by over 1 eV, and the worst by 3.9 eV. Sorted afterwards, those with a face that is said to be made neutral by a partly filled plane, or with a warning of a field, did no better than predicting no change, and those with a gap of over 6 eV were about 1.2 eV off. The work and the dipole are unchecked. About a fifth of the library was added after this comparison: most of its magnets, ordered alloys and semimetals, every crystal of over 24 atoms, and those with Pr, Nd or a noble gas.", "properties": {"valence offset": {"bar": "missed, with a mean error in a change of 0.92 eV, against a bar of 0.35 and 1.76 for predicting no change", "least_change_taken_as_resolved": "0.95 eV"}, "conduction offset": {"bar": "missed, with a mean error in a change of 0.70 eV, against a bar of 0.35 and 1.42 for predicting no change", "least_change_taken_as_resolved": "0.95 eV"}}}, "warnings": ["Nothing tests how far the two crystals would react in time, or whether this interface could be grown. Other faces, endings or oxygen contents can give very different values."], "caution": "Some of these results are doubtful; see the notes after them.", "substrate": {"formula": "Cu3AsS4", "space_group": "Pmn2_1", "lattice_lengths_A": [7.335, 6.383, 6.107], "face": "(010)", "cells_in_the_ending": 1, "outer_planes_before_relaxing": "Cu₂S₂, CuAsS₂ at 1.1 Å", "on_the_relaxed_bare_face": "each element's outermost atom lies at a depth of 0.0 Å for S, 0.7 Å for Cu and 1.1 Å for As", "hse06_gap_eV": 0.97, "r2scan_rvv10_gap_without_spin_orbit_coupling_eV": 0.2, "spin_orbit_coupling_included": true, "bare_ionisation_energy_eV": 5.6, "bare_electron_affinity_eV": 4.63}, "film": {"formula": "GeSe", "space_group": "Pnma", "lattice_lengths_A": [10.904, 3.785, 4.571], "face": "(100)", "cells_in_the_ending": 1, "outer_planes_before_relaxing": "GeSe, GeSe at 2.6 Å", "on_the_relaxed_bare_face": "each element's outermost atom lies at a depth of 0.0 Å for Ge and 0.2 Å for Se", "note": "The lattice lengths are the unstrained crystal's, and the bare levels the strained film's.", "hse06_gap_eV": 1.33, "r2scan_rvv10_gap_without_spin_orbit_coupling_eV": 1.04, "spin_orbit_coupling_included": true, "bare_ionisation_energy_eV": 5.01, "bare_electron_affinity_eV": 3.68}, "fit": "5 cells of GeSe(100) on 2 of Cu₃AsS₄(010), with [011] along [001], in 89.6 Å² and 228 atoms; the film is strained by +3.1% and +0.4% in the plane and −0.9% along its normal", "values": {"valence_offset_eV": 0.35, "conduction_offset_eV": 0.71, "work_of_separation_J_per_m2": 0.35, "shortest_distance_across_A": 2.47, "interface_dipole_eV": -0.24, "alignment": "staggered (type II), with the lower conduction edge in Cu₃AsS₄ and the higher valence edge in GeSe"}, "standard_errors": {}, "definitions": {"valence_offset_eV": "The film's valence edge less the substrate's.", "conduction_offset_eV": "The film's conduction edge less the substrate's.", "work_of_separation_J_per_m2": "The energy to part the interface into two relaxed slabs, with the film still strained.", "shortest_distance_across_A": "The shortest distance between an atom of the substrate and one of the film.", "interface_dipole_eV": "How far joining raises the film's levels against the substrate's, from where a common vacuum level puts them."}, "search": ["the learned potential PET-MAD, with D3's dispersion, relaxed 32 placings, and has a work of separation of 0.36 J/m² for this one", "Cu₃AsS₄ ends, before relaxing and in one cell of its face, in Cu₂S₂, CuAsS₂ at 1.1 Å", "GeSe ends, before relaxing and in one cell of its face, in GeSe, GeSe at 2.6 Å"], "other_endings": [], "bonding": "shortest distance across 2.47 Å (Ge–Cu, the film's atom first); contacts within 1.17 times their covalent radii and 0.7 Å of both atoms' shortest: Ge–Cu 1.1 per nm² at 2.47 Å", "structure": {"cell_A": [[6.107, 0.0, 0.0], [0.0, 14.67, 0.0], [0.0, 0.0, 64.0]], "symbols": "S S Cu Cu S As Cu S S Cu As S Cu Cu S S S S Cu Cu S As Cu S S Cu As S Cu Cu S S S S Cu Cu S As Cu S S Cu As S Cu Cu S S S S Cu Cu S As Cu S S Cu As S Cu Cu S S S S Cu Cu S As Cu S S Cu As S Cu Cu S S S S Cu Cu S As Cu S S Cu As S Cu Cu S S S S Cu Cu S As Cu S S Cu As S Cu Cu S S S S Cu Cu S As Cu S S Cu As S Cu Cu S S Ge Se Se Ge Ge Se Se Ge Ge Se Se Ge Ge Se Se Ge Ge Se Se Ge Ge Se Se Ge Ge Se Se Ge Ge Se Se Ge Ge Se Se Ge Ge Se Se Ge Ge Se Se Ge Ge Se Se Ge Ge Se Se Ge Ge Se Se Ge Ge Se Se Ge Ge Se Se Ge Ge Se Se Ge Ge Se Se Ge Ge Se Se Ge Ge Se Se Ge Ge Se Se Ge Ge Se Se Ge Ge Se Se Ge Ge Se Se Ge Ge Se Se Ge", "substrate_atoms": 128, "positions_from_the_learned_potential_A": [[0.67, 1.86, 6.66], [0.67, 5.47, 6.67], [2.73, 1.77, 7.38], [2.73, 5.55, 7.38], [3.82, 3.66, 7.64], [6.08, 3.66, 7.75], [0.08, 14.67, 7.87], [3.88, 14.67, 7.98], [0.75, 3.67, 9.87], [3.03, 3.67, 9.82], [3.04, 14.67, 10.06], [0.8, 14.67, 10.04], [6.06, 1.87, 10.98], [6.06, 5.47, 10.99], [3.81, 1.86, 11.05], [3.8, 5.47, 11.05], [0.75, 1.84, 13.12], [0.75, 5.5, 13.12], [3.01, 1.82, 13.18], [3.01, 5.51, 13.18], [3.87, 3.67, 14.16], [0.0, 3.67, 14.19], [6.1, 0.0, 14.26], [3.83, 0.0, 14.27], [0.78, 3.67, 16.28], [3.05, 3.67, 16.28], [3.06, 0.0, 16.36], [0.82, 0.0, 16.38], [6.06, 1.85, 17.37], [6.06, 5.49, 17.37], [3.81, 1.83, 17.43], [3.81, 5.51, 17.43], [0.75, 1.84, 19.5], [0.75, 5.5, 19.5], [3.01, 1.82, 19.56], [3.01, 5.51, 19.56], [3.87, 3.67, 20.54], [0.0, 3.67, 20.57], [6.1, 0.0, 20.64], [3.83, 0.0, 20.65], [0.78, 3.67, 22.66], [3.05, 3.67, 22.67], [3.06, 0.0, 22.74], [0.82, 0.0, 22.77], [6.06, 1.85, 23.75], [6.06, 5.49, 23.75], [3.81, 1.83, 23.81], [3.81, 5.51, 23.81], [0.75, 1.82, 25.89], [0.73, 5.48, 25.92], [3.0, 1.82, 25.92], [2.99, 5.51, 25.93], [3.84, 3.67, 26.9], [6.09, 3.63, 26.98], [0.0, 14.66, 27.06], [3.84, 0.01, 26.98], [0.79, 3.63, 29.12], [3.06, 3.69, 29.03], [3.1, 0.05, 29.09], [0.84, 0.13, 29.19], [6.02, 1.87, 30.3], [5.87, 5.49, 29.66], [3.8, 1.84, 30.15], [3.74, 5.57, 30.14], [0.67, 9.19, 6.66], [0.67, 12.8, 6.67], [2.73, 9.11, 7.38], [2.73, 12.89, 7.38], [3.82, 11.0, 7.64], [6.08, 11.0, 7.75], [0.08, 7.33, 7.87], [3.88, 7.33, 7.98], [0.75, 11.01, 9.87], [3.03, 11.0, 9.82], [3.04, 7.33, 10.06], [0.8, 7.33, 10.04], [6.06, 9.21, 10.98], [6.06, 12.8, 10.99], [3.81, 9.2, 11.05], [3.8, 12.81, 11.05], [0.75, 9.17, 13.12], [0.75, 12.83, 13.12], [3.01, 9.16, 13.18], [3.01, 12.85, 13.18], [3.87, 11.0, 14.16], [0.0, 11.0, 14.19], [6.1, 7.34, 14.26], [3.83, 7.34, 14.27], [0.78, 11.0, 16.28], [3.05, 11.0, 16.28], [3.06, 7.34, 16.36], [0.82, 7.34, 16.38], [6.06, 9.18, 17.37], [6.06, 12.82, 17.37], [3.81, 9.16, 17.43], [3.81, 12.84, 17.43], [0.75, 9.17, 19.5], [0.75, 12.83, 19.5], [3.01, 9.16, 19.56], [3.01, 12.85, 19.56], [3.87, 11.0, 20.54], [0.0, 11.0, 20.57], [6.1, 7.34, 20.64], [3.83, 7.34, 20.65], [0.78, 11.0, 22.66], [3.05, 11.0, 22.67], [3.06, 7.34, 22.74], [0.82, 7.34, 22.77], [6.06, 9.18, 23.75], [6.06, 12.82, 23.75], [3.81, 9.16, 23.81], [3.81, 12.84, 23.81], [0.74, 9.15, 25.89], [0.76, 12.84, 25.88], [2.99, 9.15, 25.92], [3.01, 12.87, 25.93], [3.85, 11.0, 26.85], [6.09, 11.0, 26.9], [6.07, 7.31, 27.08], [3.8, 7.33, 26.99], [0.81, 11.04, 29.02], [3.07, 10.99, 28.98], [3.03, 7.38, 29.08], [0.77, 7.38, 29.24], [5.85, 9.25, 29.74], [5.96, 12.92, 29.65], [3.72, 9.17, 30.18], [3.81, 12.85, 30.06], [0.87, 13.23, 57.34], [0.96, 10.68, 57.1], [0.37, 13.6, 54.89], [3.94, 13.21, 54.64], [1.85, 12.49, 51.89], [5.43, 12.09, 51.59], [4.82, 0.35, 49.41], [4.9, 12.49, 49.12], [0.92, 13.23, 46.49], [1.0, 10.69, 46.19], [0.39, 13.63, 44.01], [3.97, 13.22, 43.71], [1.85, 12.49, 41.09], [5.43, 12.09, 40.79], [4.82, 0.35, 38.61], [4.9, 12.49, 38.31], [0.82, 13.22, 35.47], [0.93, 10.68, 35.2], [0.38, 13.6, 32.95], [3.8, 13.34, 32.98], [3.31, 1.49, 57.34], [3.41, 13.61, 57.1], [2.81, 1.86, 54.89], [0.27, 1.47, 54.64], [4.29, 0.75, 51.89], [1.77, 0.35, 51.59], [1.16, 3.29, 49.41], [1.24, 0.76, 49.12], [3.36, 1.49, 46.49], [3.45, 13.63, 46.19], [2.84, 1.89, 44.01], [0.31, 1.49, 43.71], [4.29, 0.75, 41.09], [1.77, 0.35, 40.79], [1.16, 3.29, 38.61], [1.24, 0.76, 38.31], [3.32, 1.45, 35.71], [3.38, 13.59, 35.49], [2.82, 1.82, 33.26], [0.41, 1.42, 32.71], [2.09, 7.36, 57.34], [2.19, 4.81, 57.1], [1.59, 7.73, 54.89], [5.16, 7.34, 54.64], [3.07, 6.62, 51.89], [0.55, 6.22, 51.59], [6.04, 9.16, 49.41], [0.02, 6.62, 49.12], [2.14, 7.36, 46.49], [2.22, 4.83, 46.19], [1.61, 7.76, 44.01], [5.19, 7.36, 43.71], [3.07, 6.62, 41.09], [0.55, 6.22, 40.79], [6.04, 9.16, 38.61], [0.02, 6.62, 38.31], [2.11, 7.36, 35.55], [2.18, 4.81, 35.37], [1.63, 7.67, 33.07], [5.17, 7.34, 32.85], [5.76, 4.42, 57.34], [5.85, 1.87, 57.1], [5.25, 4.8, 54.89], [2.71, 4.41, 54.64], [0.63, 3.69, 51.89], [4.21, 3.29, 51.59], [3.6, 6.22, 49.41], [3.68, 3.69, 49.12], [5.81, 4.42, 46.49], [5.89, 1.89, 46.19], [5.28, 4.83, 44.01], [2.75, 4.42, 43.71], [0.63, 3.69, 41.09], [4.21, 3.29, 40.79], [3.6, 6.22, 38.61], [3.68, 3.69, 38.31], [5.75, 4.38, 35.52], [5.84, 1.84, 35.14], [5.23, 4.79, 33.07], [2.67, 4.39, 32.92], [4.54, 10.29, 57.34], [4.63, 7.74, 57.1], [4.03, 10.67, 54.89], [1.49, 10.28, 54.64], [5.51, 9.55, 51.89], [2.99, 9.15, 51.59], [2.38, 12.09, 49.41], [2.46, 9.56, 49.12], [4.58, 10.29, 46.49], [4.67, 7.76, 46.19], [4.06, 10.69, 44.01], [1.53, 10.29, 43.71], [5.51, 9.55, 41.09], [2.99, 9.15, 40.79], [2.38, 12.09, 38.61], [2.46, 9.56, 38.31], [4.52, 10.29, 35.53], [4.66, 7.74, 35.31], [3.96, 10.75, 33.07], [1.48, 10.2, 32.74]], "relaxed_positions_A": [[0.67, 1.86, 6.66], [0.67, 5.47, 6.67], [2.73, 1.77, 7.38], [2.73, 5.55, 7.38], [3.82, 3.66, 7.64], [6.08, 3.66, 7.75], [0.08, 14.67, 7.87], [3.88, 14.67, 7.98], [0.75, 3.67, 9.87], [3.03, 3.67, 9.82], [3.04, 14.67, 10.06], [0.8, 14.67, 10.04], [6.06, 1.87, 10.98], [6.06, 5.47, 10.99], [3.81, 1.86, 11.05], [3.8, 5.47, 11.05], [0.75, 1.84, 13.12], [0.75, 5.5, 13.12], [3.01, 1.82, 13.18], [3.01, 5.51, 13.18], [3.87, 3.67, 14.16], [0.0, 3.67, 14.19], [6.1, 0.0, 14.26], [3.83, 0.0, 14.27], [0.78, 3.67, 16.28], [3.05, 3.67, 16.28], [3.06, 0.0, 16.36], [0.82, 0.0, 16.38], [6.06, 1.85, 17.37], [6.06, 5.49, 17.37], [3.81, 1.83, 17.43], [3.81, 5.51, 17.43], [0.75, 1.84, 19.5], [0.75, 5.5, 19.5], [3.01, 1.82, 19.56], [3.01, 5.51, 19.56], [3.87, 3.67, 20.54], [0.0, 3.67, 20.57], [6.1, 0.0, 20.64], [3.83, 0.0, 20.65], [0.78, 3.67, 22.66], [3.05, 3.67, 22.67], [3.06, 0.0, 22.74], [0.82, 0.0, 22.77], [6.06, 1.85, 23.75], [6.06, 5.49, 23.75], [3.81, 1.83, 23.81], [3.81, 5.51, 23.81], [0.74, 1.83, 25.89], [0.73, 5.48, 25.92], [2.99, 1.82, 25.94], [2.98, 5.51, 25.93], [3.84, 3.66, 26.9], [6.08, 3.63, 27.01], [0.0, 14.67, 27.07], [3.84, 0.0, 26.98], [0.8, 3.6, 29.15], [3.06, 3.67, 29.03], [3.1, 0.03, 29.09], [0.85, 0.13, 29.19], [6.01, 1.85, 30.34], [5.87, 5.48, 29.66], [3.79, 1.81, 30.15], [3.74, 5.55, 30.15], [0.67, 9.19, 6.66], [0.67, 12.8, 6.67], [2.73, 9.11, 7.38], [2.73, 12.89, 7.38], [3.82, 11.0, 7.64], [6.08, 11.0, 7.75], [0.08, 7.33, 7.87], [3.88, 7.33, 7.98], [0.75, 11.01, 9.87], [3.03, 11.0, 9.82], [3.04, 7.33, 10.06], [0.8, 7.33, 10.04], [6.06, 9.21, 10.98], [6.06, 12.8, 10.99], [3.81, 9.2, 11.05], [3.8, 12.81, 11.05], [0.75, 9.17, 13.12], [0.75, 12.83, 13.12], [3.01, 9.16, 13.18], [3.01, 12.85, 13.18], [3.87, 11.0, 14.16], [0.0, 11.0, 14.19], [6.1, 7.34, 14.26], [3.83, 7.34, 14.27], [0.78, 11.0, 16.28], [3.05, 11.0, 16.28], [3.06, 7.34, 16.36], [0.82, 7.34, 16.38], [6.06, 9.18, 17.37], [6.06, 12.82, 17.37], [3.81, 9.16, 17.43], [3.81, 12.84, 17.43], [0.75, 9.17, 19.5], [0.75, 12.83, 19.5], [3.01, 9.16, 19.56], [3.01, 12.85, 19.56], [3.87, 11.0, 20.54], [0.0, 11.0, 20.57], [6.1, 7.34, 20.64], [3.83, 7.34, 20.65], [0.78, 11.0, 22.66], [3.05, 11.0, 22.67], [3.06, 7.34, 22.74], [0.82, 7.34, 22.77], [6.06, 9.18, 23.75], [6.06, 12.82, 23.75], [3.81, 9.16, 23.81], [3.81, 12.84, 23.81], [0.74, 9.15, 25.89], [0.75, 12.85, 25.88], [2.98, 9.14, 25.93], [2.99, 12.86, 25.93], [3.85, 11.0, 26.84], [6.09, 11.01, 26.92], [6.09, 7.32, 27.1], [3.81, 7.33, 26.98], [0.81, 11.03, 29.04], [3.06, 10.97, 28.96], [3.05, 7.36, 29.08], [0.79, 7.36, 29.24], [5.83, 9.22, 29.68], [5.95, 12.92, 29.63], [3.71, 9.17, 30.18], [3.81, 12.82, 30.06], [0.84, 13.2, 57.3], [0.94, 10.65, 57.06], [0.34, 13.57, 54.85], [3.91, 13.18, 54.61], [1.82, 12.46, 51.86], [5.4, 12.06, 51.56], [4.79, 0.32, 49.38], [4.88, 12.46, 49.08], [0.89, 13.2, 46.46], [0.98, 10.67, 46.16], [0.36, 13.6, 43.98], [3.94, 13.19, 43.68], [1.82, 12.46, 41.05], [5.4, 12.06, 40.76], [4.79, 0.32, 38.58], [4.88, 12.46, 38.28], [0.85, 13.23, 35.49], [0.94, 10.69, 35.21], [0.37, 13.6, 32.96], [3.84, 13.36, 32.99], [3.29, 1.46, 57.3], [3.38, 13.58, 57.06], [2.78, 1.83, 54.85], [0.24, 1.44, 54.61], [4.26, 0.72, 51.86], [1.74, 0.32, 51.56], [1.13, 3.26, 49.38], [1.21, 0.73, 49.08], [3.34, 1.46, 46.46], [3.42, 13.6, 46.16], [2.81, 1.86, 43.98], [0.28, 1.46, 43.68], [4.26, 0.72, 41.05], [1.74, 0.32, 40.76], [1.13, 3.26, 38.58], [1.21, 0.73, 38.28], [3.35, 1.46, 35.74], [3.4, 13.58, 35.51], [2.83, 1.83, 33.28], [0.42, 1.44, 32.72], [2.06, 7.33, 57.3], [2.16, 4.78, 57.06], [1.56, 7.7, 54.85], [5.13, 7.31, 54.61], [3.04, 6.59, 51.86], [0.52, 6.19, 51.56], [6.01, 9.13, 49.38], [-0.01, 6.59, 49.08], [2.11, 7.33, 46.46], [2.2, 4.8, 46.16], [1.59, 7.73, 43.98], [5.17, 7.33, 43.68], [3.04, 6.59, 41.05], [0.52, 6.19, 40.76], [6.01, 9.13, 38.58], [-0.01, 6.59, 38.28], [2.11, 7.38, 35.56], [2.19, 4.82, 35.38], [1.63, 7.69, 33.07], [5.16, 7.36, 32.86], [5.73, 4.39, 57.3], [5.82, 1.84, 57.06], [5.22, 4.77, 54.85], [2.69, 4.38, 54.61], [0.6, 3.66, 51.86], [4.18, 3.26, 51.56], [3.57, 6.19, 49.38], [3.65, 3.66, 49.08], [5.78, 4.39, 46.46], [5.86, 1.86, 46.16], [5.25, 4.8, 43.98], [2.72, 4.39, 43.68], [0.6, 3.66, 41.05], [4.18, 3.26, 40.76], [3.57, 6.19, 38.58], [3.65, 3.66, 38.28], [5.76, 4.39, 35.54], [5.84, 1.85, 35.15], [5.23, 4.8, 33.08], [2.67, 4.39, 32.93], [4.51, 10.26, 57.3], [4.6, 7.71, 57.06], [4.0, 10.64, 54.85], [1.47, 10.25, 54.61], [5.49, 9.52, 51.86], [2.96, 9.12, 51.56], [2.35, 12.06, 49.38], [2.43, 9.53, 49.08], [4.56, 10.26, 46.46], [4.64, 7.73, 46.16], [4.03, 10.66, 43.98], [1.5, 10.26, 43.68], [5.49, 9.52, 41.05], [2.96, 9.12, 40.76], [2.35, 12.06, 38.58], [2.43, 9.53, 38.28], [4.53, 10.31, 35.53], [4.65, 7.75, 35.32], [3.99, 10.77, 33.07], [1.5, 10.23, 32.76]], "largest_force_eV_per_A": 0.03}, "notes_on_the_results": {"warnings": ["The calculated cell of GeSe differs in shape from its measured one by over 5%, so the fit and the strains may not be the real crystal's."]}, "run_times": ["structure search with the learned potential PET-MAD and D3 (228 atoms): 413 s on 16 vCPUs (AMD EPYC).", "r²SCAN+rVV10 potentials and edges of a bulk crystal in our DFT code, 2 runs (8 to 16 atoms): 7 to 9 s each on 16 vCPUs (AMD EPYC).", "HSE06 band edges of a bulk crystal in our DFT code, 2 runs (8 to 16 atoms): 10 to 26 s each on 16 vCPUs (AMD EPYC, Intel Xeon).", "r²SCAN+rVV10 relaxation of a slab in our DFT code (228 atoms): 628 s on 60 vCPUs (Intel Xeon).", "r²SCAN+rVV10 single point of a slab in our DFT code (228 atoms): 425 s on 60 vCPUs (AMD EPYC).", "r²SCAN+rVV10 relaxation of a slab in our DFT code, 2 runs (100 to 128 atoms): 250 to 363 s each on 16 vCPUs (AMD EPYC).", "r²SCAN+rVV10 single point of a slab in our DFT code, 2 runs (100 to 128 atoms): 94 to 213 s each on 16 vCPUs (AMD EPYC, Intel Xeon)."]}